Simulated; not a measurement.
{"formula": "Ta5Mo4Ir", "space_group": "P4/mmm", "property": "optical response and colour of a metal", "method": {"name": "r²SCAN", "program": "dft", "known_error": "In our tests on 21 metals, its reflectance near 633 nm missed the measured one by 4 percentage points in the median, but by 19 to 28 in copper, TiN and AuAl₂, and in an earlier test by 38 in VN."}, "notes": ["The spectrum is that of independent particles, without local fields or spin–orbit coupling. The free electrons' damping isn't calculated, but taken as 0.1 eV. The transitions between bands are smeared by 0.1 eV, and their lifetimes, which would smooth peaks and dips, are left out.", "A reflectance is a flat surface's at normal incidence, and the colour is that of its mirror reflection in daylight. They and ε are means over polarisations. The film is free-standing and has that mean ε, and the sunlight is AM1.5G. The sphere is far smaller than the wavelength, and a value for a range is a mean over photon energy.", "The lowest plasmon is taken as the first energy at which ε₁ rises through zero with an ε₂ under 2, or under 5 if that zero is sharp. The strongest peak of energy loss can lie far higher. Over 8 eV ε₁ often grazes zero, so the plasmon can be many eV wide, and another zero could have counted. Its energy hasn't been tested against measurement."], "values": {"unscreened_plasma_energy_of_free_electrons_eV": 5.0, "least_unscreened_plasma_energy_over_polarisations_eV": 4.14, "polarisation_of_plasmon_and_onset": "across c", "lowest_plasmon_eV": 15.49, "interband_onset_eV": null, "reflectance_percent": {"450 nm": 52, "550 nm": 56, "633 nm": 60, "650 nm": 61}, "permittivity_at_633_nm": {"ε1": -4.0, "ε2": 25}, "interband_ε2": {"0.5 eV": 125, "0.75 eV": 71, "1 eV": 57, "1.25 eV": 40, "1.5 eV": 28, "2 eV": 24, "3 eV": 18, "5 eV": 17}, "plasmonic_quality_−ε1/ε2_at_633_nm": 0.16, "colour_CIELAB": {"L*": 80, "a*": 2, "b*": 4, "C*": 4}, "sunlight_absorbed_by_an_opaque_piece_percent": 35, "daylight_through_a_10_nm_film_percent": 20, "width_of_hyperbolic_range_eV": 0.0, "absorption_of_a_small_sphere_in_water_um2_per_um3": {"400 to 700 nm": 12, "700 to 1350 nm": 3.9}, "mean_interband_ε2_from_800_to_2500_nm": 58}, "structure": {"cell": {"a": 3.224, "c": 15.937}, "sites": [["Ta", "1a", 0, 0, 0], ["Ta", "2g", 0, 0, 0.2018], ["Ta", "2g", 0, 0, 0.3994], ["Mo", "2h", 0.5, 0.5, 0.1005], ["Mo", "2h", 0.5, 0.5, 0.3034], ["Ir", "1d", 0.5, 0.5, 0.5]], "relaxed_in": "r²SCAN", "starting_structure": "a calculated one from the Alexandria database"}, "ground_state": {"method": "r²SCAN", "program": "dft", "energy_above_hull_meV_per_atom": 58, "magnetic_order": "none"}, "notes_on_the_results": {"notes": ["The free electrons' plasma energy is 5.00 eV (5.4 across c and 4.1 along c). The plasmon is given for light polarised across c, where the crystal conducts best. That polarisation's ε₁ first rises through zero at 2.44 eV, but with an ε₂ of 21 that is too damped to count as a plasmon. The lowest zero that is sharp, or has little loss, is the plasmon at 15.49 eV.", "Up to 8 eV, the mean ε₂ of the transitions between bands has a local peak of 21 at 4.2 eV. For light polarised across c, the ε₂ of the transitions between bands is already over 1 at 0.3 eV, the lowest energy that is looked at, so no onset is given. A clear window, in which it stays under 1 just above the plasmon, is looked for only where the plasmon lies under 5 eV.", "The absorption of a small sphere of it in water has no strong, clear peak between 0.5 and 5 eV, but rises to 32 μm² per μm³ by 5 eV. The sphere's plasmon needs ε₁ near −3.5 and a small ε₂.", "From 2.51 eV to 2.78 eV, ε₁ is negative for one polarisation and positive for another, and that is the widest of several such stretches. But to count as hyperbolic it has to be larger in size than ε₂ in both, and no such range is 0.05 eV wide. Within that stretch it comes nearest at 2.68 eV, where ε is −0.69 + 20i across c and 1.2 + 18i along c."]}, "run_times": {"this_property": ["r²SCAN single point with independent-particle optics (10 atoms, 392 k-points, 171 bands, k·p interpolation between the k-points): 2.7 min on 4 vCPUs (AMD EPYC)."]}}